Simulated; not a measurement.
{"formula": "KCr5S8", "space_group": "C2/m", "property": "magnetic ground state among collinear orders", "method": {"name": "r²SCAN", "program": "dft", "known_error": "On insulators without a U in our tests, it told rightly whether a magnet has a net moment or is an antiferromagnet in 124 of 135, missed measured ordered moments by 0.4 μB on average, and gave an order to 9 of 22 that really have none. Its competing phases and elements may have used one too. Put on one zero, their energies agreed within 0.13 meV per atom in nine of ten, but about one magnetic run in fifty ended in another state."}, "notes": ["The moments are spins alone, and a site's is that within a sphere whose radius is about 0.4 of its atom's shortest bond.", "A label such as Cr1 counts that element's sites, in the structure's order."], "caution": "Some of these results are doubtful; see the notes after them.", "values": {"magnetic_order": "antiferromagnetic", "kind_of_order_is_decided_in_this_method": true, "net_moment_μB_per_formula_unit": 0.0, "site_moments_μB": {"Cr1": [2.63, -2.63], "Cr2": [2.64, -2.64], "Cr3": [2.73, -2.73], "S3": [0.09, -0.09]}, "list_of_orders": [{"order": "spins opposed in all of the Cr2–Cr3 pairs at 3.05 Å, none of the Cr3–Cr3 pairs at 3.39 Å, none of the Cr1–Cr2 pairs at 3.40 Å, all of the Cr2–Cr2 pairs at 3.66 Å, all of the Cr1–Cr3 pairs at 4.40 Å and all of the Cr2–Cr3 pairs at 4.64 Å", "energy_meV_per_magnetic_atom": -4.3}, {"order": "spins opposed in half of the Cr2–Cr3 pairs at 3.05 Å, none of the Cr3–Cr3 pairs at 3.39 Å, half of the Cr1–Cr2 pairs at 3.40 Å, all of the Cr2–Cr2 pairs at 3.66 Å, none of the Cr1–Cr3 pairs at 4.40 Å and half of the Cr2–Cr3 pairs at 4.64 Å", "energy_meV_per_magnetic_atom": -1.0}, {"order": "the ground state's order (spins opposed in all of the Cr2–Cr3 pairs at 3.05 Å, none of the Cr3–Cr3 pairs at 3.39 Å, all of the Cr1–Cr2 pairs at 3.40 Å, all of the Cr2–Cr2 pairs at 3.66 Å, none of the Cr1–Cr3 pairs at 4.40 Å and all of the Cr2–Cr3 pairs at 4.64 Å)", "energy_meV_per_magnetic_atom": -0.2}, {"order": "parallel spins", "energy_meV_per_magnetic_atom": 0}]}, "structure": {"cell": {"a": 17.772, "b": 3.489, "c": 8.675, "beta": 105.01}, "sites": [["K", "2a", 0, 0, 0], ["Cr", "2d", 0, 0.5, 0.5], ["Cr", "4i", 0.1571, 0, 0.4785], ["Cr", "4i", 0.2051, 0, 0.8327], ["S", "4i", 0.0746, 0, 0.6541], ["S", "4i", 0.2616, 0, 0.345], ["S", "4i", 0.3293, 0, 0.0141], ["S", "4i", 0.4145, 0, 0.675]], "relaxed_in": "r²SCAN", "starting_structure": "a measured one from the Crystallography Open Database"}, "ground_state": {"method": "r²SCAN", "program": "dft", "energy_above_hull_meV_per_atom": 0}, "notes_on_the_results": {"notes": ["By their coarse meshes of k-points, the list's energies can be several meV off.", "Spins are opposed in all of the Cr2–Cr3 pairs at 2.97 Å and in all of the Cr1–Cr2 pairs at 3.34 Å.", "This is the lowest state found from 31 collinear starts. The list's distances and energies, per Cr, are from rougher runs with fewer k-points, on the structure relaxed from parallel spins. With the two compared states relaxed and with the full k-points, this state lies 11.5 meV per Cr below parallel spins. The order that is lowest in the list ends 1.2 meV per Cr above this one. The list leaves out further states, from +0.4 up.", "This order ends lower than in the list, after a relaxation that strains the crystal by up to 1.4% and shifts atoms by up to 0.09 Å.", "Without a U, the gap in r²SCAN of a compound with moments on an open d shell can be several times too narrow."]}}